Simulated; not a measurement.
{"formula": "V6WGe", "space_group": "Amm2", "property": "plasma frequency and Fermi velocity", "method": {"name": "r²SCAN", "program": "The DFT code and BoltzTraP2 26.3.1", "known_error": "In our tests on 28 metals, its plasma frequencies missed the measured ones by 13% in the median and were mostly too high, most of all in the magnets Fe and FeSn, at 1.7 and 2.6 times the measured."}, "notes": ["BoltzTraP2 interpolated the bands from 2130 irreducible k-points. The sums over the Fermi surface are at 300 K, without spin–orbit coupling. The plasma frequency is Drude's, unscreened. All electrons are taken to have one mean free path λ, which isn't calculated. Correlations that make electrons heavier are left out."], "values": {"plasma_frequency_eV": 3.48, "rms_fermi_velocity_1e5_m_per_s": 2.54, "resistivity_times_mean_free_path_1e-16_ohm_m2": 11.4, "lowest_plasma_frequency_eV": 2.86, "highest_plasma_frequency_eV": 4.15, "resistivity_times_mean_free_path_along_best_axis_1e-16_ohm_m2": 8.27, "resistivity_times_mean_free_path_along_worst_axis_1e-16_ohm_m2": 16.5}, "structure": {"cell": {"a": 4.26, "b": 6.008, "c": 8.511}, "sites": [["V", "2a", 0, 0, 0], ["V", "2b", 0.5, 0, 0.2553], ["V", "4d", 0, 0.2333, 0.2562], ["V", "4e", 0.5, 0.2471, 0.0058], ["W", "2a", 0, 0, 0.5127], ["Ge", "2b", 0.5, 0, 0.7562]], "relaxed_in": "r²SCAN", "starting_structure": "a calculated one from the Alexandria database"}, "ground_state": {"method": "r²SCAN", "program": "dft", "energy_above_hull_meV_per_atom": 50, "magnetic_order": "none"}, "notes_on_the_results": {"notes": ["The plasma frequency is 4.15 eV along b, 3.30 along c and 2.86 along a, with a root mean square of 3.48. On their own k-mesh, these sums have 0.98 states per eV and atom at the Fermi level.", "The resistivity times λ is 8.27 × 10⁻¹⁶ Ω m² along b, 12.3 along c and 16.5 along a, with a harmonic mean of 11.4."]}, "run_times": {"this_property": ["r²SCAN single point with band energies (8 atoms, 420 k-points, bands at 120 k-points): 26 s on 4 vCPUs (AMD EPYC).", "r²SCAN single point with band energies, 7 runs (8 atoms, 420 k-points): from 13 s (bands at 320 k-points) to 31 s (bands at 1,065 k-points) on 16 vCPUs (AMD EPYC), summing to 2.0 min.", "BoltzTraP2, band interpolation and Boltzmann transport, 4 runs (8 atoms, 8 bands): from 4 s (120 irreducible k-points) to 29 s (2,130 irreducible k-points) on 4 vCPUs (AMD EPYC), summing to 44 s.", "Together these used 37 vCPU-minutes."]}}